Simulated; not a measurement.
{"formula": "GdUH2I4", "space_group": "P-6m2", "property": "Bader charges", "method": {"name": "r²SCAN+rVV10, with Bader's analysis of the density", "program": "our DFT code", "known_error": "In our tests on over 100 crystals, our DFT code's and VASP's mean charges of an element differed by 0.01 e in the median, and by about 0.3 e at most, in perchlorates, where our DFT code's match a calculation with all the electrons."}, "notes": ["A Bader charge is not an oxidation state: in a salt it's usually smaller, and in an alloy it also counts how the atoms share the space.", "Our own script averages the atoms' charges, and gives any maximum of the density on a bond between two like atoms of a non-metal or metalloid to those atoms.", "The values leave out spin–orbit coupling.", "The remaining notes are on the crystal's structure and ground state.", "A partly filled 5f shell has several states in r²SCAN, and a calculation can end in one that is up to 0.1 eV per atom above the lowest, with another gap and another ranking of the magnetic orders.", "The ground state's moments on uranium are the spins alone, without the orbital moments that spin–orbit coupling brings. The real moments on uranium, and their order, may be quite different, or they may vanish.", "r²SCAN puts the filled 5f levels of uranium too high and the empty ones too low, so the real gap may be much wider than r²SCAN's, as it was by 1.5 to 2 eV in our tests of three dioxides.", "The ground state's two gaps alone don't show whether spin–orbit coupling has inverted the bands.", "With spin–orbit coupling a gap in r²SCAN+rVV10 is usually too narrow, unless the bands are inverted, so it needn't be nearer the real one than the gap without.", "r²SCAN+rVV10 can choose the wrong magnetic order, or give one to a crystal that really has none."], "caution": "The crystal's structure or ground state is in some doubt; see the notes after the results.", "values": {"mean_charges_e": {"Gd": 1.83, "U": 1.78, "H": -0.62, "I": -0.59}, "mean_basin_volumes_Å3": {"Gd": 16.9, "U": 21.2, "H": 8.1, "I": 41.6}}, "structure": {"cell": {"a": 4.056, "c": 15.498}, "sites": [["Gd", "1a", 0, 0, 0], ["U", "1b", 0, 0, 0.5], ["H", "1c", "1/3", "2/3", 0], ["H", "1f", "2/3", "1/3", 0.5], ["I", "2h", "1/3", "2/3", 0.3585], ["I", "2i", "2/3", "1/3", 0.1363]], "relaxed_in": "r²SCAN+rVV10", "starting_structure": "a calculated one from the Open Quantum Materials Database"}, "ground_state": {"method": "r²SCAN+rVV10", "program": "our DFT code", "energy_above_hull_meV_per_atom": 1, "magnetic_order": "ferrimagnetic", "kind_of_order_is_decided_in_this_method": false}, "notes_on_the_results": {"notes": ["The remaining notes are on the crystal's structure and ground state.", "The magnetic order is undecided, since the lowest states are too close to rank with confidence.", "In its magnetic order, a distortion shifts atoms by up to 0.02 Å, which is averaged out in the structure that is given."]}, "run_times": {"this_property": ["Our DFT code, r²SCAN+rVV10 single point with Bader charges (16 atoms, 200 k-points, spin-polarised): 8.3 min on 16 vCPUs (Intel Xeon)."]}}